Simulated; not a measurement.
{"series": "Loss of an alkene from OtBu in Ti(OtBu)3Z, in the gas", "what_changes": "the ligand Z, which stays", "about": "These values are gathered from the members' own records, and the series may have further members that aren't given here. A pair of members is compared in the methods that have both. The methods disagree on it if two put it in opposite orders, each by more than any stated margin, and it's otherwise too close to tell if one is within that margin. Signs are counted likewise. A percentage is null where the mean size is within the margin. Agreement between methods doesn't show that they're right.", "quantities": [{"quantity": "the reaction's enthalpy at 298 K, in kJ/mol", "methods_and_checks": ["Single points, in Gaussian bases, on PBE0-D3(BJ) structures, with shared vibrational and spin–orbit terms. CCSD(T) is in a triple-zeta basis, with MP2's correction to quadruple zeta. A member may never have been made. The check that follows covers only the members that are marked as within it. On 16 measured enthalpies of reductive elimination (of H2, CH4, SiH4 or a halogen, mostly from groups 13 and 14), ωB97M-V is off by a mean of 11 kJ/mol (3.7%), and passes the marks that were set beforehand."], "members": [{"member": "TiCp(OtBu)3 (Z = Cp)", "ωB97M-V": 76.4, "PBE0-D3(BJ)": 80.4, "r²SCAN-D4": 76.3, "ωB97M(2)": 80.6}, {"member": "Ti(MeCp)(OtBu)3 (Z = MeCp, methylcyclopentadienyl)", "ωB97M-V": 77.1, "PBE0-D3(BJ)": 80.8, "r²SCAN-D4": 76.5, "ωB97M(2)": 81.0}, {"member": "Ti(C5Me5)(OtBu)3 (Z = C5Me5, pentamethylcyclopentadienyl)", "ωB97M-V": 68.2, "PBE0-D3(BJ)": 73.0, "r²SCAN-D4": 66.1, "ωB97M(2)": 71.0}, {"member": "Ti(OtBu)4 (Z = OtBu, tert-butoxo)", "ωB97M-V": 76.8, "PBE0-D3(BJ)": 82.1, "r²SCAN-D4": 78.9, "ωB97M(2)": 81.8}], "agreement": {"margin": 4.0, "all methods": {"on_each_member's_sign": {"agree": 4, "disagree": 0}, "on_each_pair's_order": {"agree": 3, "disagree": 0, "too_close_to_tell": 3}}, "PBE0-D3(BJ) against ωB97M-V": {"on_each_member's_sign": {"agree": 4, "disagree": 0}, "on_each_pair's_order": {"agree": 3, "disagree": 0, "too_close_to_tell": 3}, "mean_difference": 4.45, "mean_absolute_difference_as_percent_of_the_mean_size": 6.0, "mean_absolute_difference_in_changes_between_members_as_percent_of_their_mean_size": 20.7}, "r²SCAN-D4 against ωB97M-V": {"on_each_member's_sign": {"agree": 4, "disagree": 0}, "on_each_pair's_order": {"agree": 3, "disagree": 0, "too_close_to_tell": 3}, "mean_difference": -0.175, "mean_absolute_difference_as_percent_of_the_mean_size": 1.6, "mean_absolute_difference_in_changes_between_members_as_percent_of_their_mean_size": 48.3}, "ωB97M(2) against ωB97M-V": {"on_each_member's_sign": {"agree": 4, "disagree": 0}, "on_each_pair's_order": {"agree": 3, "disagree": 0, "too_close_to_tell": 3}, "mean_difference": 3.97, "mean_absolute_difference_as_percent_of_the_mean_size": 5.3, "mean_absolute_difference_in_changes_between_members_as_percent_of_their_mean_size": 25.5}}}, {"quantity": "the saddle point's enthalpy over the separate reactants at 298 K, in kJ/mol", "methods_and_checks": ["Single points, in Gaussian bases, on PBE0-D3(BJ) structures, with shared vibrational and spin–orbit terms. CCSD(T) is in a triple-zeta basis, with MP2's correction to quadruple zeta. A member may never have been made. The check that follows covers only the members that are marked as within it. A check on 9 measured activation energies (of β-hydride elimination from alkyls of B, Al and Ga, and of the decay of SiH4, Si2H6 and GeH4) missed its marks, as only 5 gave a saddle in PBE0. With ωB97M-V added for such saddles, 9 of the same cases give one, and ωB97M-V is off by a mean of 10 kJ/mol (6.3%), and most on Si2H6, whose saddle lies under its products. Its changes between like molecules are 83% off, and too few are clear for a verdict."], "members": [{"member": "TiCp(OtBu)3 (Z = Cp)", "ωB97M-V": 227.9, "PBE0-D3(BJ)": 225.7, "r²SCAN-D4": 207.5, "ωB97M(2)": 225.4}, {"member": "Ti(MeCp)(OtBu)3 (Z = MeCp, methylcyclopentadienyl)", "ωB97M-V": 228.5, "PBE0-D3(BJ)": 226.5, "r²SCAN-D4": 208.2, "ωB97M(2)": 226.4}, {"member": "Ti(C5Me5)(OtBu)3 (Z = C5Me5, pentamethylcyclopentadienyl)", "ωB97M-V": 230.6, "PBE0-D3(BJ)": 225.0, "r²SCAN-D4": 204.4, "ωB97M(2)": 226.4}, {"member": "Ti(OtBu)4 (Z = OtBu, tert-butoxo)", "ωB97M-V": 221.8, "PBE0-D3(BJ)": 221.3, "r²SCAN-D4": 203.7, "ωB97M(2)": 220.2}], "agreement": {"margin": 4.0, "all methods": {"on_each_member's_sign": {"agree": 4, "disagree": 0}, "on_each_pair's_order": {"agree": 1, "disagree": 0, "too_close_to_tell": 5}}, "PBE0-D3(BJ) against ωB97M-V": {"on_each_member's_sign": {"agree": 4, "disagree": 0}, "on_each_pair's_order": {"agree": 2, "disagree": 0, "too_close_to_tell": 4}, "mean_difference": -2.58, "mean_absolute_difference_as_percent_of_the_mean_size": 1.1, "mean_absolute_difference_in_changes_between_members_as_percent_of_their_mean_size": 57.4}, "r²SCAN-D4 against ωB97M-V": {"on_each_member's_sign": {"agree": 4, "disagree": 0}, "on_each_pair's_order": {"agree": 1, "disagree": 0, "too_close_to_tell": 5}, "mean_difference": -21.3, "mean_absolute_difference_as_percent_of_the_mean_size": 9.4, "mean_absolute_difference_in_changes_between_members_as_percent_of_their_mean_size": 90.4}, "ωB97M(2) against ωB97M-V": {"on_each_member's_sign": {"agree": 4, "disagree": 0}, "on_each_pair's_order": {"agree": 3, "disagree": 0, "too_close_to_tell": 3}, "mean_difference": -2.6, "mean_absolute_difference_as_percent_of_the_mean_size": 1.1, "mean_absolute_difference_in_changes_between_members_as_percent_of_their_mean_size": 30.4}}}]}